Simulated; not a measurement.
{"material": "amorphous SiO₂/largely crystalline HfO₂ with an oxide layer of 50% La and 50% Lu, at 3.6×10¹⁴ cations/cm²", "family": "thinner and thicker dipole layers between amorphous silica and largely crystalline hafnia", "design": {"dopant": "Lu", "codopant": "La", "share": 50, "cations": 4}, "added_cations_1e14_per_cm2": {"La": 1.81, "Lu": 1.81}, "method": "Learned potentials made this structure. NEP89 quenched the two films, and PET-MAD relaxed them, and then, with every mass set to 25 u, melted the middle of the stack at 5000 K, held it at 3200 K for 4.5 ps, cooled it to 1400 K in 9 ps and then to 100 K, and relaxed it. r²SCAN at 500 eV (PAW, Γ point, dipole correction) then relaxed it for up to 12 steps, towards 0.12 eV/Å. Atoms tagged 0 stayed where the potentials put them, and those tagged 2 moved as one body. The undoped stacks' and crystalline oxides' values were calculated beforehand in the DFT code, with the same PAW files. A threshold shift is the vacuum step of a blank, which is the same stack with a layer of HfO₂, less this stack's. The blank's layer has as many cations as this one. What HSE06 adds to the blank is taken from a blank with eight. No cell was tested for whether bonds still join the silica to the hafnia.", "check_against_measurements": "At this dose the method failed its check. With La, Al and Y, mean shifts from the blank were 0.165 V off, where predicting no shift gives 0.166, though the three came out in the measured order. From the stack with no layer, which wasn't the check's zero, they were 0.05 V off. The measured values were interpolated or scaled from other doses, and the other elements and quantities are unchecked at this one. Measured with La alone, in other stacks: −55 mV for each 10¹⁴/cm² (Suarez-Segovia et al., IEEE Electron Device Letters), and −0.35 V from a cap of unknown dose (Sato et al., VLSI Symposium 2008). No measured shift was compared for Lu.", "limits": "There is no silicon channel, gate metal or fixed charge, and the layer was put at the interface by hand. The potentials have no explicit long-range electrostatics. PET-MAD's energies favour large dipoles more than r²SCAN's do, so it probably exaggerates differences between layers. The slab's free faces can set its gap. The melt's height is fixed by an assumed volume for each oxide, which the added thickness mostly repeats.", "note": "This is one small glass. Its step scatters from glass to glass by 0.6 to 1.2 V, depending on the layer, so only the mean of many is a prediction. A state's shares are as the DFT code divides it among the atoms, and another division would give other shares.", "zero_of_the_shifts": "The blank only adds HfO₂ to HfO₂, which should shift nothing, yet its vacuum step lies 0.21 ± 0.05 V from that of the stack with no layer, for an unknown cause. So the zero of these shifts is unsure by about that much, and those from the blank were mostly more negative than the measured ones.", "threshold_shift_of_all_cells_V": {"mean": -0.319, "standard_error": 0.07, "cells": 128, "mean_from_the_stack_with_no_layer": -0.106}, "r2SCAN": {"vacuum_step_hafnia_less_silica_eV": -1.203, "slab_gap_eV": 4.212, "highest_filled_state_shares": {"O": 0.93, "Si": 0.01, "Hf": 0.02, "La": 0.01, "Lu": 0.03}, "lowest_empty_state_shares": {"O": 0.39, "Si": 0.0, "Hf": 0.61, "La": 0.0, "Lu": 0.0}, "threshold_shift_V": -0.679, "largest_force_left_eV_per_angstrom": 0.047, "dopants": {"La": {"effective_coordination_number": 3.1, "oxygen_bond_angstrom": 2.28, "share_of_its_oxygens_on_Si": 0.75, "share_of_its_oxygens_on_Hf": 0.38}, "Lu": {"effective_coordination_number": 4.39, "oxygen_bond_angstrom": 2.137, "share_of_its_oxygens_on_Si": 0.62, "share_of_its_oxygens_on_Hf": 0.38}}, "Si_O_Si_bridges": 42, "oxygens_on_one_Si": 12, "O_O_bonds": 0}, "structure_from_the_learned_potentials": {"cell_angstrom": [10.5, 10.5, 28.0], "elements": "O O Si O O O O Si O O O Si O O O Si O Si Si O O O O O O O Si O Si Si O O O Si O O Si O Si O Si O O O O Si O O Si O Si O O O O Si O O Si O O Si Si O O Si Si O Si Si O O O Hf O Hf O Hf Hf Hf Hf Hf O O O O O Hf O O O O O O O Hf O Hf O Hf O Hf O O Hf O Hf O Hf O O O Hf O O O O Hf O O O O O Hf O Hf Hf O O O Hf O Hf O O O O Hf O Hf O O O O O La O O O Lu O O Lu La", "tags": "0111011001111001111101001101100101010000011001100000110001111011000011011112221212222212111212112221222111221211112221221212112112111111222221211111111111", "positions_angstrom": [[8.967, 6.445, 8.335], [8.633, 0.122, 10.68], [9.194, 2.653, 12.989], [1.242, 9.211, 12.08], [9.405, 0.626, 8.221], [9.739, 6.653, 12.329], [9.201, 4.873, 10.444], [9.169, 3.607, 6.466], [5.308, 5.463, 5.507], [7.139, 5.658, 11.875], [5.474, 7.67, 12.316], [6.34, 6.88, 11.125], [2.414, 1.089, 11.618], [7.286, 8.563, 8.098], [1.901, 3.538, 7.748], [1.616, 2.496, 11.804], [6.088, 0.472, 11.373], [2.033, 4.326, 9.161], [9.742, 10.306, 9.543], [2.888, 9.572, 9.941], [4.008, 9.13, 7.588], [3.59, 4.767, 9.304], [6.119, 5.39, 7.94], [0.86, 5.498, 9.008], [4.629, 2.719, 11.165], [5.089, 5.797, 14.12], [3.455, 10.267, 8.583], [6.955, 4.431, 15.267], [1.813, 10.21, 10.997], [6.698, 5.622, 6.388], [3.082, 10.198, 5.426], [0.649, 0.301, 10.044], [2.336, 0.606, 7.759], [7.514, 1.224, 10.918], [7.866, 4.524, 6.041], [1.477, 0.942, 14.613], [9.377, 0.523, 6.594], [7.292, 7.122, 6.032], [1.704, 3.716, 6.145], [3.676, 7.601, 5.292], [1.979, 0.696, 6.164], [0.047, 2.267, 12.144], [5.217, 6.571, 9.993], [3.804, 6.419, 7.472], [4.608, 0.813, 9.106], [1.925, 2.466, 14.713], [6.807, 2.016, 9.689], [8.884, 2.026, 6.142], [8.414, 7.812, 9.009], [9.402, 3.874, 8.051], [4.685, 5.792, 8.663], [0.396, 0.261, 6.016], [9.065, 4.261, 13.052], [2.297, 3.12, 13.179], [2.661, 4.949, 5.582], [9.754, 5.168, 8.956], [0.123, 4.007, 5.784], [0.726, 3.276, 15.433], [6.352, 5.926, 15.182], [3.377, 2.776, 15.452], [7.577, 7.672, 10.418], [7.172, 8.71, 6.465], [8.811, 5.425, 11.94], [1.716, 3.44, 10.486], [8.358, 9.813, 6.096], [4.127, 9.036, 5.971], [3.829, 6.07, 5.889], [2.122, 2.226, 5.588], [4.34, 7.139, 13.463], [5.31, 1.592, 10.302], [5.762, 9.239, 5.799], [9.718, 8.718, 9.261], [8.888, 2.199, 17.567], [7.369, 3.518, 17.107], [3.745, 1.549, 18.405], [3.939, 9.476, 21.173], [0.438, 5.595, 22.653], [2.186, 1.64, 22.277], [3.888, 8.148, 16.752], [7.434, 4.232, 21.183], [5.661, 5.877, 18.613], [2.187, 6.892, 22.281], [9.177, 5.643, 20.702], [7.439, 8.04, 22.708], [9.175, 0.392, 20.69], [0.437, 8.038, 22.704], [3.971, 9.659, 19.098], [0.437, 4.229, 21.179], [7.541, 10.114, 18.822], [2.385, 9.527, 16.994], [0.78, 1.674, 18.326], [5.69, 8.362, 20.892], [5.516, 1.448, 14.183], [2.186, 5.642, 20.698], [0.529, 6.985, 18.622], [0.602, 8.304, 16.948], [7.434, 2.787, 22.706], [7.436, 9.478, 21.174], [9.183, 3.116, 20.89], [9.154, 6.07, 18.575], [9.186, 8.362, 20.889], [0.436, 9.477, 21.175], [7.431, 0.345, 22.648], [0.337, 4.529, 19.072], [7.409, 8.254, 16.52], [2.22, 6.949, 16.678], [9.182, 1.642, 22.276], [5.685, 3.116, 20.892], [2.217, 0.244, 18.61], [5.688, 5.644, 20.7], [10.036, 10.144, 16.822], [2.169, 4.182, 17.368], [0.197, 3.383, 17.339], [5.48, 4.444, 17.2], [3.938, 0.342, 22.646], [2.188, 3.113, 20.887], [0.437, 2.786, 22.699], [9.416, 0.486, 18.497], [5.684, 0.393, 20.688], [3.937, 8.037, 22.704], [7.388, 4.462, 18.969], [2.187, 8.363, 20.889], [7.394, 7.099, 14.838], [5.688, 6.891, 22.286], [5.592, 9.411, 16.967], [3.954, 3.201, 17.366], [5.685, 1.638, 22.276], [0.422, 8.409, 14.938], [3.933, 4.481, 19.12], [0.429, 0.345, 22.646], [5.615, 0.298, 18.465], [9.149, 4.74, 17.056], [2.199, 5.806, 18.545], [7.881, 9.68, 15.231], [3.974, 7.011, 18.494], [0.469, 9.648, 19.074], [7.434, 5.596, 22.664], [9.186, 6.893, 22.285], [3.934, 2.785, 22.706], [3.937, 4.229, 21.18], [2.184, 0.39, 20.694], [9.2, 7.565, 17.07], [3.937, 5.595, 22.655], [7.301, 7.063, 18.562], [5.699, 6.774, 16.515], [4.939, 3.302, 13.363], [6.066, 1.966, 17.438], [4.332, 8.286, 14.644], [2.909, 6.715, 12.96], [10.094, 10.496, 14.774], [9.048, 1.768, 14.291], [7.89, 2.253, 12.071], [0.948, 7.487, 13.128], [6.133, 10.013, 13.793]]}, "structure_after_r2SCAN": {"cell_angstrom": [10.5, 10.5, 28.0], "elements": "O O Si O O O O Si O O O Si O O O Si O Si Si O O O O O O O Si O Si Si O O O Si O O Si O Si O Si O O O O Si O O Si O Si O O O O Si O O Si O O Si Si O O Si Si O Si Si O O O Hf O Hf O Hf Hf Hf Hf Hf O O O O O Hf O O O O O O O Hf O Hf O Hf O Hf O O Hf O Hf O Hf O O O Hf O O O O Hf O O O O O Hf O Hf Hf O O O Hf O Hf O O O O Hf O Hf O O O O O La O O O Lu O O Lu La", "tags": "0111011001111001111101001101100101010000011001100000110001111011000011011112221212222212111212112221222111221211112221221212112112111111222221211111111111", "positions_angstrom": [[8.967, 6.445, 8.335], [8.688, 0.106, 10.685], [9.372, 2.712, 12.946], [1.224, 9.38, 12.134], [9.405, 0.626, 8.221], [9.799, 6.731, 12.215], [9.202, 4.86, 10.429], [9.169, 3.607, 6.466], [5.308, 5.463, 5.507], [7.191, 5.662, 11.879], [5.601, 7.771, 12.267], [6.391, 6.893, 11.114], [2.55, 1.12, 11.49], [7.286, 8.563, 8.098], [1.901, 3.538, 7.748], [1.789, 2.53, 11.743], [6.173, 0.57, 11.349], [2.038, 4.348, 9.135], [9.775, 10.296, 9.526], [2.886, 9.536, 9.925], [4.008, 9.13, 7.588], [3.584, 4.791, 9.298], [6.119, 5.39, 7.94], [0.86, 5.498, 9.008], [4.784, 2.833, 11.017], [5.267, 5.938, 14.089], [3.455, 10.267, 8.583], [7.301, 4.599, 15.001], [1.849, 10.257, 10.964], [6.698, 5.622, 6.388], [3.082, 10.198, 5.426], [0.682, 0.317, 10.002], [2.336, 0.606, 7.759], [7.615, 1.268, 10.866], [7.866, 4.524, 6.041], [1.84, 1.088, 14.495], [9.377, 0.523, 6.594], [7.292, 7.122, 6.032], [1.704, 3.716, 6.145], [3.676, 7.601, 5.292], [1.979, 0.696, 6.164], [0.248, 2.255, 12.18], [5.253, 6.543, 10.006], [3.804, 6.419, 7.472], [4.608, 0.813, 9.106], [2.294, 2.61, 14.546], [6.916, 1.991, 9.592], [8.884, 2.026, 6.142], [8.414, 7.812, 9.009], [9.402, 3.874, 8.051], [4.685, 5.792, 8.663], [0.396, 0.261, 6.016], [9.244, 4.318, 12.992], [2.593, 3.214, 12.998], [2.661, 4.949, 5.582], [9.754, 5.168, 8.956], [0.123, 4.007, 5.784], [1.11, 3.482, 15.204], [6.632, 6.073, 15.016], [3.756, 2.913, 15.25], [7.619, 7.679, 10.417], [7.172, 8.71, 6.465], [8.884, 5.473, 11.91], [1.728, 3.453, 10.431], [8.358, 9.813, 6.096], [4.127, 9.036, 5.971], [3.829, 6.07, 5.889], [2.122, 2.226, 5.588], [4.51, 7.287, 13.453], [5.405, 1.629, 10.219], [5.762, 9.239, 5.799], [9.734, 8.713, 9.231], [9.332, 2.375, 17.378], [7.823, 3.661, 16.812], [4.227, 1.702, 18.186], [4.412, 9.621, 20.92], [0.911, 5.74, 22.4], [2.66, 1.785, 22.024], [4.321, 8.401, 16.756], [7.908, 4.377, 20.93], [6.119, 6.006, 18.381], [2.661, 7.037, 22.028], [9.651, 5.787, 20.449], [7.913, 8.185, 22.455], [9.648, 0.536, 20.437], [0.91, 8.183, 22.451], [4.445, 9.756, 18.759], [0.91, 4.374, 20.926], [7.997, 10.268, 18.598], [2.775, 9.741, 16.764], [1.232, 1.829, 18.063], [6.163, 8.507, 20.64], [5.916, 1.67, 14.071], [2.659, 5.786, 20.445], [0.946, 7.126, 18.424], [1.024, 8.475, 16.786], [7.908, 2.932, 22.453], [7.91, 9.623, 20.921], [9.657, 3.261, 20.637], [9.58, 6.209, 18.332], [9.659, 8.507, 20.636], [0.909, 9.622, 20.922], [7.905, 0.49, 22.395], [0.783, 4.672, 18.83], [7.864, 8.378, 16.259], [2.686, 7.161, 16.562], [9.656, 1.786, 22.023], [6.158, 3.26, 20.639], [2.665, 0.444, 18.361], [6.162, 5.789, 20.447], [10.394, 10.286, 16.574], [2.614, 4.341, 17.142], [0.622, 3.544, 17.112], [5.924, 4.594, 16.942], [4.412, 0.487, 22.394], [2.662, 3.257, 20.634], [0.91, 2.93, 22.446], [9.864, 0.65, 18.243], [6.157, 0.537, 20.435], [4.411, 8.182, 22.451], [7.84, 4.596, 18.707], [2.66, 8.507, 20.636], [7.674, 7.226, 14.594], [6.162, 7.036, 22.033], [6.087, 9.624, 16.662], [4.4, 3.359, 17.139], [6.158, 1.783, 22.024], [0.769, 8.498, 14.798], [4.4, 4.603, 18.876], [0.902, 0.49, 22.393], [6.102, 0.468, 18.206], [9.579, 4.896, 16.791], [2.639, 5.962, 18.314], [8.317, 9.743, 14.914], [4.424, 7.141, 18.386], [0.934, 9.804, 18.816], [7.907, 5.74, 22.411], [9.659, 7.037, 22.032], [4.407, 2.929, 22.453], [4.41, 4.374, 20.927], [2.657, 0.534, 20.441], [9.632, 7.682, 16.836], [4.41, 5.739, 22.402], [7.747, 7.208, 18.356], [6.102, 6.953, 16.376], [5.299, 3.476, 13.171], [6.533, 2.124, 17.204], [4.587, 8.45, 14.595], [3.091, 6.874, 12.907], [10.461, 10.58, 14.476], [9.256, 1.884, 14.288], [8.092, 2.309, 11.977], [1.079, 7.505, 13.017], [6.352, 10.154, 13.786]]}, "run_times": ["melt and quench of 2 cells with the learned potential PET-MAD, 64 runs (154 atoms): 2,233 to 4,545 s each on 4 vCPUs (AMD EPYC, Intel Xeon).", "r²SCAN relaxation, 128 runs (154 atoms): 103 to 852 s each on 16 vCPUs (AMD EPYC, Intel Xeon).", "HSE06 single point, 4 runs (154 atoms): 422 to 694 s each on 16 vCPUs (AMD EPYC)."]}